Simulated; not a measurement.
{"material": "TaNi₃ on β-Ga₂O₃(100)", "family": "contacts to zinc oxide and gallium oxide", "design": {"semiconductor": "beta-Ga2O3", "face": "(100)", "contact": "TaNi3"}, "name": "TaNi₃ on β-Ga₂O₃(100)", "semiconductor": "beta-Ga2O3", "semiconductor_face": "(100)", "contact": "TaNi3", "contact_structure": "relaxed from COD 1522612", "contact_space_group": "I4/mmm", "spin": "none, so any magnetic order is left out", "terminating_element": null, "segregated_element": null, "method": "Periodic cells of alternating semiconductor and contact, each with two interfaces and its own orientation of the contact, which takes the strain. The learned potential PET-MAD chose each cell's endings and arrangement. The DFT code then relaxed all but the semiconductor's middle in r²SCAN (PAW, 480 eV). A barrier joins r²SCAN's Fermi level to the bulk's HSE06 band edges through the electrostatic potential in that middle. It and the interface energy are means of the cell's two interfaces. The interface energy is against the bulk semiconductor and the strained contact, whose strain energy is the learned potential's, at the chemical potentials given, which are in the middle of any range that is left free, and against the pure element for any added atoms. That with no reservoir has each cell at the potentials that favour it least, of those that the two crystals allow. A relaxation has settled once its forces are under 0.12 eV/Å and the next step promises under 0.03 eV, or once they are under 0.35 eV/Å and two steps have gained under 0.03 eV.", "check_against_measurements": {"summary": "This method failed its comparison with measurements on such contacts. Against published electron barriers of 28 contacts on ZnO and β-Ga₂O₃, it was 0.57 eV off (root mean square), and 0.28 eV too low on average. The difference between two contacts was 0.75 eV off, which is worse than the 0.25 eV of predicting none, as it makes barriers vary with the metal far more than measured ones do. Compounds and interface energies are unchecked. That comparison came before the search was made to favour stoichiometric faces, and a rerun of most of its cases was still worse than predicting none. The calculated gaps of ZnO and β-Ga₂O₃ are only 2.50 and 4.19 eV, against a measured 3.35 (as quoted in Allen's thesis, University of Canterbury, 2008) and 4.88 (as quoted by Mock et al., Physical Review B 96, 245205, 2017), so hole barriers are probably too low. So these values are this method's, and aren't known to be a real contact's.", "properties": {}}, "notes": ["every interface is clean and at 0 K; the search lets the outer 3 to 4 Å of each crystal mix, which for a reactive metal can take up most or all of the contact, as that may be only 11 Å thick", "the search is short and can miss the lowest arrangement, and the barriers have no image lowering or band bending", "the k-mesh is shifted to leave out the zone's centre, so states at a band's very edge aren't sampled; a negative barrier means that the Fermi level lies in the band, and its size is rough", "in choosing the cells, any more or less O than a stoichiometric face has was priced at whichever end of the semiconductor's range of chemical potentials favours it least"], "caution": "Some of these results are doubtful; see the notes after them.", "electron_barrier_eV": 0.41, "hole_barrier_eV": 3.77, "hse06_band_gap_eV": 4.19, "interface_energy_J_per_m2": 1.77, "interface_energy_with_no_reservoir_J_per_m2": 2.35, "values_are": "means over the cells", "cells_without_a_result": 0, "barrier_standard_error_eV": 0.23, "barrier_standard_error_is": "from the difference between a cell's two interfaces", "chemical_potentials_against_the_elements_eV": {"Ga": -2.61, "O": -1.74, "Ta": -0.68, "Ni": -0.23}, "cells": [{"contact_face": "(001)", "contact_strains_percent": [6.8, 2.1], "area_angstrom2": 70.6, "formula": "Ga67Ni64O102Ta26", "electron_barrier_eV": 0.32, "hole_barrier_eV": 3.86, "interface_energy_J_per_m2": 1.63, "rough_electron_barriers_at_the_semiconductors_upper_and_lower_faces_from_the_field_in_its_middle_eV": [-0.2, 0.85], "k_mesh": [4, 4, 1], "largest_force_eV_per_angstrom": 0.09, "relaxation_settled": true, "thickest_mixed_layer_angstrom": 0.7, "contact_atoms": 90, "contact_atoms_over_3.6_angstrom_from_the_semiconductors": 63, "structure_from_the_learned_potential": {"lattice_angstrom": [[6.077, 5.808, 0.0], [-6.077, 5.808, 0.0], [-2.503, 0.854, 42.257]], "species": ["Ni", "Ni", "Ni", "Ni", "Ni", "Ni", "Ni", "Ni", "Ni", "Ni", "Ga", "Ni", "Ni", "Ta", "Ni", "Ni", "Ta", "Ta", "Ta", "Ta", "O", "O", "O", "O", "O", "Ga", "O", "O", "O", "Ga", "Ga", "Ga", "Ga", "Ga", "Ga", "O", "O", "O", "O", "O", "O", "O", "O", "Ga", "Ga", "Ga", "Ga", "Ga", "Ga", "Ga", "Ga", "O", "O", "O", "O", "O", "O", "O", "O", "O", "O", "O", "O", "O", "O", "O", "O", "Ga", "Ga", "Ga", "Ga", "Ga", "Ga", "Ga", "Ga", "O", "O", "O", "O", "O", "O", "O", "O", "Ga", "Ga", "Ga", "Ga", "Ga", "Ga", "Ga", "Ga", "O", "O", "O", "O", "O", "O", "O", "O", "O", "O", "O", "O", "O", "O", "O", "O", "Ga", "Ga", "Ga", "Ga", "Ga", "Ga", "Ga", "Ga", "O", "O", "O", "O", "O", "O", "O", "O", "Ga", "Ga", "Ga", "Ga", "Ga", "Ga", "Ga", "Ga", "O", "O", "O", "O", "O", "O", "O", "O", "O", "O", "O", "O", "O", "O", "O", "O", "Ga", "Ga", "Ga", "Ga", "Ga", "Ga", "Ga", "Ga", "O", "O", "O", "O", "O", "O", "O", "O", "Ga", "Ga", "Ga", "Ga", "Ga", "Ga", "O", "O", "Ga", "O", "Ga", "O", "O", "O", "O", "O", "O", "O", "O", "Ga", "Ga", "O", "Ga", "Ta", "O", "O", "Ta", "Ta", "Ta", "Ta", "Ta", "Ni", "Ni", "Ni", "Ni", "Ni", "Ni", "Ni", "Ni", "Ni", "Ni", "Ni", "Ni", "Ni", "Ni", "Ni", "Ni", "Ni", "Ni", "Ni", "Ni", "Ta", "Ta", "Ta", "Ta", "Ta", "Ni", "Ni", "Ni", "Ni", "Ni", "Ni", "Ni", "Ni", "Ni", "Ni", "Ni", "Ni", "Ni", "Ni", "Ni", "Ta", "Ta", "Ta", "Ta", "Ta", "Ni", "Ni", "Ni", "Ni", "Ni", "Ni", "Ni", "Ni", "Ni", "Ni", "Ni", "Ni", "Ni", "Ni", "Ni", "Ta", "Ta", "Ta", "Ta", "Ta"], "cartesian_positions_angstrom": [[-1.957, 3.552, -14.866], [-0.554, 6.977, -14.858], [0.709, 4.84, -14.857], [-1.86, 9.324, -14.847], [1.897, 8.207, -14.83], [2.002, 2.412, -14.826], [-0.732, 1.092, -14.781], [0.652, 10.584, -14.744], [3.065, 5.843, -14.736], [-3.04, 5.868, -14.715], [-0.09, 3.119, -13.516], [0.038, 8.791, -13.382], [-1.172, 5.254, -13.149], [-4.963, 6.678, -13.068], [3.692, 7.658, -13.018], [2.326, 4.074, -13.036], [1.301, 6.602, -13.0], [-2.1, 7.539, -12.968], [-3.633, 4.047, -12.898], [4.683, 4.978, -12.844], [-0.022, 0.192, -11.659], [-3.878, 7.125, -11.42], [-1.812, 4.592, -11.346], [1.648, 4.201, -11.138], [1.208, 6.983, -11.088], [0.132, 8.666, -10.95], [1.719, 9.876, -10.978], [-1.526, 7.554, -10.941], [4.437, 4.371, -10.882], [-2.204, 2.773, -10.71], [3.004, 3.05, -10.633], [-4.603, 5.749, -10.107], [4.55, 6.14, -10.064], [-1.594, 5.886, -10.015], [1.467, 5.556, -9.904], [0.003, 0.093, -9.024], [0.057, 8.705, -9.023], [-3.112, 5.895, -9.01], [-0.095, 5.78, -8.992], [3.018, 5.872, -8.988], [-2.898, 2.962, -8.939], [-0.019, 2.909, -8.904], [3.022, 2.881, -8.816], [1.592, 8.723, -7.949], [-1.444, 8.746, -7.873], [1.443, 2.904, -7.822], [-1.436, 2.95, -7.767], [0.011, 11.552, -7.054], [-3.058, 5.744, -7.039], [3.044, 5.746, -7.038], [-0.014, 5.758, -7.019], [-4.555, 4.513, -7.051], [4.582, 4.537, -7.012], [1.51, 4.556, -7.017], [-1.538, 4.562, -6.917], [1.523, 7.17, -6.931], [-1.496, 7.162, -6.913], [4.554, 7.136, -6.871], [-4.559, 7.128, -6.865], [-3.037, 5.966, -5.06], [0.004, 0.144, -5.066], [0.012, 5.971, -5.054], [3.029, 5.956, -5.068], [-3.038, 8.578, -4.931], [0.0, 2.77, -4.931], [0.0, 8.578, -4.931], [3.038, 8.578, -4.931], [-1.519, 7.369, -4.864], [1.519, 1.561, -4.864], [1.519, 7.369, -4.864], [-1.519, 1.561, -4.864], [-3.038, 4.38, -4.054], [0.0, 10.188, -4.054], [0.0, 4.38, -4.054], [3.038, 4.38, -4.054], [-1.519, 4.423, -3.02], [-4.557, 4.423, -3.02], [1.519, 4.423, -3.02], [4.557, 4.423, -3.02], [-1.519, 7.234, -2.931], [-4.557, 7.234, -2.931], [1.519, 7.234, -2.931], [4.557, 7.234, -2.931], [0.0, 7.276, -1.897], [-3.038, 7.276, -1.897], [3.038, 7.276, -1.897], [0.0, 1.469, -1.897], [-1.519, 4.288, -1.087], [1.519, 10.096, -1.087], [1.519, 4.288, -1.087], [-1.519, 10.096, -1.087], [0.0, 3.079, -1.02], [-3.038, 3.079, -1.02], [3.038, 3.079, -1.02], [0.0, 8.886, -1.02], [0.0, 5.69, -0.913], [-3.038, 5.69, -0.913], [3.038, 5.69, -0.913], [0.0, 11.498, -0.913], [-1.519, 4.504, 0.913], [-4.557, 4.504, 0.913], [1.519, 4.504, 0.913], [4.557, 4.504, 0.913], [-1.519, 7.116, 1.02], [-4.557, 7.116, 1.02], [1.519, 7.116, 1.02], [4.557, 7.116, 1.02], [0.0, 5.907, 1.087], [-3.038, 5.907, 1.087], [3.038, 5.907, 1.087], [0.0, 0.099, 1.087], [-1.519, 2.918, 1.897], [1.519, 8.726, 1.897], [1.519, 2.918, 1.897], [-1.519, 8.726, 1.897], [0.0, 2.961, 2.931], [-3.038, 2.961, 2.931], [3.038, 2.961, 2.931], [0.0, 8.769, 2.931], [0.0, 5.772, 3.02], [-3.038, 5.772, 3.02], [3.038, 5.772, 3.02], [0.0, 11.58, 3.02], [1.519, 5.814, 4.054], [-1.519, 5.814, 4.054], [4.557, 5.814, 4.054], [-4.557, 5.814, 4.054], [0.0, 2.826, 4.864], [3.038, 8.634, 4.864], [-3.038, 8.634, 4.864], [0.0, 8.634, 4.864], [1.519, 1.616, 4.931], [-1.519, 1.616, 4.931], [-1.519, 7.424, 4.931], [1.519, 7.424, 4.931], [1.527, 4.239, 5.08], [-1.523, 4.238, 5.081], [-1.519, 10.045, 5.082], [1.516, 10.044, 5.08], [0.007, 3.064, 6.898], [-3.066, 3.055, 6.908], [0.002, 8.83, 6.917], [3.06, 3.034, 6.924], [0.015, 11.444, 7.015], [-0.013, 5.663, 7.052], [-3.048, 5.661, 7.042], [3.035, 5.623, 7.074], [1.508, 4.444, 7.031], [-1.534, 4.458, 7.035], [4.575, 4.429, 7.042], [-4.56, 4.434, 7.057], [0.032, 1.458, 7.812], [2.998, 7.273, 7.844], [-3.007, 7.268, 7.892], [-0.017, 7.273, 7.91], [-1.514, 1.531, 8.803], [1.536, 1.535, 8.919], [1.497, 7.261, 8.978], [1.506, 4.321, 9.015], [-1.446, 10.031, 9.011], [-1.571, 4.408, 9.014], [-1.513, 7.269, 9.042], [1.49, 10.108, 9.063], [3.077, 4.395, 9.923], [-0.04, 4.309, 9.973], [-3.064, 4.323, 10.061], [0.002, 10.19, 10.126], [4.563, 7.282, 10.687], [1.37, 1.555, 10.809], [-0.054, 0.252, 10.883], [3.166, 5.932, 10.89], [1.712, 7.186, 10.873], [3.093, 8.524, 10.971], [-1.519, 7.221, 10.945], [-0.078, 2.787, 10.988], [-3.185, 5.976, 11.065], [-2.978, 8.676, 11.082], [-0.06, 5.828, 11.117], [0.047, 8.578, 11.248], [1.618, 6.929, 12.814], [1.573, 1.885, 12.975], [-1.808, 7.052, 12.975], [3.144, 3.213, 12.986], [0.284, 5.446, 13.003], [0.792, 10.705, 13.078], [0.612, 8.652, 13.158], [-3.605, 5.848, 13.244], [-2.583, 4.221, 13.291], [4.396, 6.204, 13.927], [2.56, 6.236, 14.783], [-0.221, 10.87, 14.9], [1.189, 2.551, 14.986], [-1.277, 7.326, 15.027], [-2.438, 3.838, 15.174], [3.522, 3.774, 15.156], [0.051, 4.974, 15.171], [-1.238, 1.62, 15.293], [1.083, 8.45, 15.352], [-3.667, 6.122, 15.53], [1.82, 4.449, 16.766], [-0.738, 9.113, 16.819], [2.885, 7.777, 16.804], [-0.518, 3.27, 16.83], [0.572, 6.682, 16.84], [0.494, 0.885, 16.848], [4.133, 5.55, 16.858], [-1.722, 5.599, 16.861], [-3.051, 7.948, 16.878], [-4.448, 4.364, 16.867], [-2.494, 3.81, 18.53], [2.361, 6.141, 18.643], [1.188, 2.658, 18.599], [-0.084, 10.797, 18.627], [-1.259, 7.322, 18.617], [-3.695, 6.131, 18.576], [1.126, 8.454, 18.605], [-0.012, 4.982, 18.629], [-1.286, 1.518, 18.573], [3.577, 3.842, 18.641], [-1.886, 5.551, 20.351], [2.989, 7.903, 20.356], [1.767, 4.396, 20.399], [0.552, 0.924, 20.353], [-0.666, 9.051, 20.384], [-4.304, 4.403, 20.362], [0.549, 6.729, 20.403], [-0.667, 3.233, 20.367], [4.206, 5.588, 20.385], [-3.102, 7.871, 20.377], [-3.706, 6.14, 22.135], [1.164, 8.477, 22.136], [-0.065, 4.975, 22.139], [-1.27, 1.507, 22.14], [3.589, 3.824, 22.139], [1.152, 2.652, 22.148], [-0.053, 10.801, 22.137], [-1.287, 7.3, 22.141], [-2.488, 3.82, 22.138], [2.388, 6.157, 22.143], [-3.096, 7.89, 23.914], [-4.308, 4.4, 23.908], [0.557, 6.724, 23.879], [-0.67, 3.238, 23.919], [4.202, 5.574, 23.915], [0.543, 0.915, 23.917], [-0.665, 9.061, 23.907], [-1.895, 5.553, 23.918], [2.992, 7.893, 23.927], [1.775, 4.401, 23.916], [1.154, 2.632, 25.671], [-0.079, 10.822, 25.68], [-1.249, 7.324, 25.644], [-2.485, 3.805, 25.73], [2.379, 6.14, 25.686], [-0.051, 5.026, 25.649], [-1.27, 1.512, 25.709], [3.592, 3.826, 25.687], [-3.709, 6.125, 25.676], [1.138, 8.448, 25.648]]}, "structure_relaxed_in_r2scan": {"lattice_angstrom": [[6.077, 5.808, 0.0], [-6.077, 5.808, 0.0], [-2.428, 0.848, 42.231]], "species": ["Ni", "Ni", "Ni", "Ni", "Ni", "Ni", "Ni", "Ni", "Ni", "Ni", "Ga", "Ni", "Ni", "Ta", "Ni", "Ni", "Ta", "Ta", "Ta", "Ta", "O", "O", "O", "O", "O", "Ga", "O", "O", "O", "Ga", "Ga", "Ga", "Ga", "Ga", "Ga", "O", "O", "O", "O", "O", "O", "O", "O", "Ga", "Ga", "Ga", "Ga", "Ga", "Ga", "Ga", "Ga", "O", "O", "O", "O", "O", "O", "O", "O", "O", "O", "O", "O", "O", "O", "O", "O", "Ga", "Ga", "Ga", "Ga", "Ga", "Ga", "Ga", "Ga", "O", "O", "O", "O", "O", "O", "O", "O", "Ga", "Ga", "Ga", "Ga", "Ga", "Ga", "Ga", "Ga", "O", "O", "O", "O", "O", "O", "O", "O", "O", "O", "O", "O", "O", "O", "O", "O", "Ga", "Ga", "Ga", "Ga", "Ga", "Ga", "Ga", "Ga", "O", "O", "O", "O", "O", "O", "O", "O", "Ga", "Ga", "Ga", "Ga", "Ga", "Ga", "Ga", "Ga", "O", "O", "O", "O", "O", "O", "O", "O", "O", "O", "O", "O", "O", "O", "O", "O", "Ga", "Ga", "Ga", "Ga", "Ga", "Ga", "Ga", "Ga", "O", "O", "O", "O", "O", "O", "O", "O", "Ga", "Ga", "Ga", "Ga", "Ga", "Ga", "O", "O", "Ga", "O", "Ga", "O", "O", "O", "O", "O", "O", "O", "O", "Ga", "Ga", "O", "Ga", "Ta", "O", "O", "Ta", "Ta", "Ta", "Ta", "Ta", "Ni", "Ni", "Ni", "Ni", "Ni", "Ni", "Ni", "Ni", "Ni", "Ni", "Ni", "Ni", "Ni", "Ni", "Ni", "Ni", "Ni", "Ni", "Ni", "Ni", "Ta", "Ta", "Ta", "Ta", "Ta", "Ni", "Ni", "Ni", "Ni", "Ni", "Ni", "Ni", "Ni", "Ni", "Ni", "Ni", "Ni", "Ni", "Ni", "Ni", "Ta", "Ta", "Ta", "Ta", "Ta", "Ni", "Ni", "Ni", "Ni", "Ni", "Ni", "Ni", "Ni", "Ni", "Ni", "Ni", "Ni", "Ni", "Ni", "Ni", "Ta", "Ta", "Ta", "Ta", "Ta"], "cartesian_positions_angstrom": [[-1.958, 3.562, -14.896], [-0.68, 6.934, -14.86], [0.627, 4.785, -14.862], [-1.973, 9.277, -14.862], [1.857, 8.212, -14.838], [1.834, 2.374, -14.83], [-0.698, 1.141, -14.847], [0.629, 10.592, -14.751], [3.017, 5.84, -14.723], [-3.099, 5.874, -14.691], [-0.162, 3.101, -13.454], [-0.026, 8.767, -13.405], [-1.21, 5.247, -13.099], [-5.01, 6.635, -13.016], [3.644, 7.696, -13.093], [2.296, 4.021, -13.025], [1.196, 6.619, -13.034], [-2.151, 7.55, -12.949], [-3.734, 4.014, -12.889], [4.666, 4.913, -12.884], [-0.248, 0.298, -11.699], [-4.007, 7.118, -11.311], [-1.791, 4.555, -11.286], [1.614, 4.217, -11.111], [1.154, 6.988, -11.106], [0.069, 8.691, -10.989], [1.624, 9.966, -10.992], [-1.586, 7.533, -10.922], [4.393, 4.379, -10.877], [-2.178, 2.69, -10.77], [2.96, 3.055, -10.634], [-4.561, 5.776, -10.028], [4.576, 6.149, -10.037], [-1.574, 5.862, -10.001], [1.472, 5.597, -9.914], [0.022, 0.072, -8.983], [0.039, 8.701, -9.015], [-3.068, 5.881, -8.946], [-0.078, 5.79, -8.956], [3.01, 5.868, -8.959], [-2.924, 2.964, -8.938], [-0.003, 2.908, -8.846], [3.012, 2.888, -8.798], [1.579, 8.723, -7.963], [-1.452, 8.743, -7.883], [1.454, 2.917, -7.79], [-1.462, 2.95, -7.788], [0.013, 11.542, -7.046], [-3.049, 5.73, -7.023], [3.045, 5.745, -7.037], [-0.012, 5.752, -7.014], [-4.556, 4.501, -7.01], [4.581, 4.527, -6.984], [1.517, 4.554, -6.94], [-1.534, 4.548, -6.878], [1.516, 7.173, -6.899], [-1.495, 7.166, -6.878], [4.551, 7.133, -6.847], [-4.551, 7.123, -6.832], [-3.036, 5.972, -5.024], [0.003, 0.152, -5.032], [0.009, 5.979, -5.02], [3.034, 5.967, -5.033], [-3.038, 8.578, -4.931], [0.0, 2.77, -4.931], [0.0, 8.578, -4.931], [3.038, 8.578, -4.931], [-1.519, 7.369, -4.864], [1.519, 1.561, -4.864], [1.519, 7.369, -4.864], [-1.519, 1.561, -4.864], [-3.038, 4.38, -4.054], [0.0, 10.188, -4.054], [0.0, 4.38, -4.054], [3.038, 4.38, -4.054], [-1.519, 4.423, -3.02], [-4.557, 4.423, -3.02], [1.519, 4.423, -3.02], [4.557, 4.423, -3.02], [-1.519, 7.234, -2.931], [-4.557, 7.234, -2.931], [1.519, 7.234, -2.931], [4.557, 7.234, -2.931], [0.0, 7.276, -1.897], [-3.038, 7.276, -1.897], [3.038, 7.276, -1.897], [0.0, 1.469, -1.897], [-1.519, 4.288, -1.087], [1.519, 10.096, -1.087], [1.519, 4.288, -1.087], [-1.519, 10.096, -1.087], [0.0, 3.079, -1.02], [-3.038, 3.079, -1.02], [3.038, 3.079, -1.02], [0.0, 8.886, -1.02], [0.0, 5.69, -0.913], [-3.038, 5.69, -0.913], [3.038, 5.69, -0.913], [0.0, 11.498, -0.913], [-1.519, 4.504, 0.913], [-4.557, 4.504, 0.913], [1.519, 4.504, 0.913], [4.557, 4.504, 0.913], [-1.519, 7.116, 1.02], [-4.557, 7.116, 1.02], [1.519, 7.116, 1.02], [4.557, 7.116, 1.02], [0.0, 5.907, 1.087], [-3.038, 5.907, 1.087], [3.038, 5.907, 1.087], [0.0, 0.099, 1.087], [-1.519, 2.918, 1.897], [1.519, 8.726, 1.897], [1.519, 2.918, 1.897], [-1.519, 8.726, 1.897], [0.0, 2.961, 2.931], [-3.038, 2.961, 2.931], [3.038, 2.961, 2.931], [0.0, 8.769, 2.931], [0.0, 5.772, 3.02], [-3.038, 5.772, 3.02], [3.038, 5.772, 3.02], [0.0, 11.58, 3.02], [1.519, 5.814, 4.054], [-1.519, 5.814, 4.054], [4.557, 5.814, 4.054], [-4.557, 5.814, 4.054], [0.0, 2.826, 4.864], [3.038, 8.634, 4.864], [-3.038, 8.634, 4.864], [0.0, 8.634, 4.864], [1.519, 1.616, 4.931], [-1.519, 1.616, 4.931], [-1.519, 7.424, 4.931], [1.519, 7.424, 4.931], [1.524, 4.232, 5.045], [-1.526, 4.233, 5.051], [-1.521, 10.037, 5.048], [1.516, 10.037, 5.046], [0.011, 3.067, 6.859], [-3.068, 3.062, 6.871], [-0.005, 8.836, 6.882], [3.057, 3.033, 6.89], [0.015, 11.459, 6.955], [-0.016, 5.681, 6.993], [-3.05, 5.677, 7.005], [3.033, 5.641, 6.991], [1.507, 4.455, 7.026], [-1.533, 4.471, 7.033], [4.571, 4.44, 7.04], [-4.564, 4.445, 7.055], [0.044, 1.46, 7.808], [2.995, 7.27, 7.825], [-3.01, 7.274, 7.914], [-0.036, 7.277, 7.91], [-1.513, 1.533, 8.749], [1.528, 1.536, 8.908], [1.495, 7.28, 8.924], [1.506, 4.341, 8.966], [-1.459, 10.062, 8.975], [-1.558, 4.416, 8.971], [-1.518, 7.283, 9.028], [1.476, 10.128, 9.015], [3.064, 4.369, 9.927], [-0.03, 4.351, 9.969], [-3.068, 4.355, 10.016], [-0.007, 10.196, 10.113], [4.563, 7.303, 10.646], [1.376, 1.568, 10.858], [-0.057, 0.264, 10.836], [3.172, 5.97, 10.784], [1.701, 7.204, 10.845], [3.091, 8.547, 10.874], [-1.526, 7.255, 11.003], [-0.093, 2.792, 10.915], [-3.194, 5.969, 11.017], [-3.012, 8.655, 11.049], [-0.026, 5.878, 11.052], [0.026, 8.604, 11.202], [1.645, 7.037, 12.746], [1.536, 1.819, 12.963], [-1.791, 6.925, 12.933], [2.678, 3.673, 12.901], [0.578, 5.297, 12.925], [0.816, 10.665, 13.046], [0.59, 8.634, 13.15], [-3.515, 5.8, 13.214], [-2.604, 4.132, 13.366], [4.387, 6.184, 13.91], [2.575, 6.199, 14.802], [-0.23, 10.852, 14.815], [1.253, 2.401, 14.974], [-1.28, 7.289, 14.905], [-2.469, 3.79, 15.252], [3.549, 3.715, 15.08], [0.076, 5.004, 15.131], [-1.222, 1.617, 15.28], [1.104, 8.385, 15.335], [-3.643, 6.08, 15.506], [1.854, 4.41, 16.716], [-0.724, 9.079, 16.796], [2.884, 7.703, 16.809], [-0.458, 3.274, 16.776], [0.592, 6.643, 16.851], [0.482, 0.82, 16.817], [4.152, 5.507, 16.838], [-1.672, 5.622, 16.818], [-2.983, 7.922, 16.857], [-4.517, 4.343, 16.829], [-2.478, 3.792, 18.426], [2.378, 6.103, 18.615], [1.212, 2.624, 18.537], [-0.087, 10.772, 18.606], [-1.234, 7.296, 18.589], [-3.672, 6.102, 18.518], [1.128, 8.435, 18.582], [0.01, 4.944, 18.623], [-1.263, 1.505, 18.533], [3.594, 3.813, 18.63], [-1.882, 5.517, 20.311], [3.007, 7.896, 20.315], [1.784, 4.367, 20.373], [0.574, 0.909, 20.314], [-0.656, 9.022, 20.363], [-4.277, 4.39, 20.315], [0.561, 6.708, 20.379], [-0.659, 3.205, 20.339], [4.224, 5.582, 20.357], [-3.095, 7.836, 20.343], [-3.689, 6.117, 22.11], [1.177, 8.456, 22.102], [-0.049, 4.955, 22.109], [-1.257, 1.486, 22.117], [3.605, 3.801, 22.104], [1.167, 2.632, 22.12], [-0.035, 10.777, 22.097], [-1.276, 7.275, 22.111], [-2.476, 3.799, 22.112], [2.405, 6.136, 22.105], [-3.081, 7.88, 23.885], [-4.302, 4.37, 23.874], [0.569, 6.707, 23.852], [-0.655, 3.224, 23.881], [4.211, 5.538, 23.884], [0.558, 0.891, 23.875], [-0.658, 9.04, 23.879], [-1.878, 5.539, 23.888], [3.001, 7.864, 23.901], [1.798, 4.383, 23.889], [1.15, 2.608, 25.646], [-0.054, 10.801, 25.655], [-1.246, 7.304, 25.645], [-2.47, 3.799, 25.695], [2.394, 6.108, 25.684], [-0.041, 5.007, 25.614], [-1.241, 1.483, 25.647], [3.609, 3.803, 25.685], [-3.701, 6.109, 25.619], [1.152, 8.428, 25.617]]}}, {"contact_face": "(101)", "contact_strains_percent": [-0.9, -3.9], "area_angstrom2": 70.6, "formula": "Ga63Ni60O95Ta24", "electron_barrier_eV": 0.46, "hole_barrier_eV": 3.73, "interface_energy_J_per_m2": 1.87, "rough_electron_barriers_at_the_semiconductors_upper_and_lower_faces_from_the_field_in_its_middle_eV": [0.61, 0.31], "k_mesh": [4, 4, 1], "largest_force_eV_per_angstrom": 0.089, "relaxation_settled": true, "thickest_mixed_layer_angstrom": 2.2, "contact_atoms": 84, "contact_atoms_over_3.6_angstrom_from_the_semiconductors": 52, "structure_from_the_learned_potential": {"lattice_angstrom": [[3.038, 5.808, 0.0], [-9.115, 5.808, 0.0], [-2.96, 4.322, 39.172]], "species": ["Ni", "Ni", "Ni", "Ni", "Ni", "Ni", "Ni", "Ni", "Ni", "Ni", "Ni", "Ni", "Ni", "Ni", "Ni", "Ga", "Ga", "Ta", "Ta", "Ta", "O", "O", "O", "Ta", "O", "O", "O", "O", "O", "Ga", "Ga", "Ga", "Ga", "Ga", "Ga", "O", "O", "O", "O", "O", "O", "O", "O", "Ga", "Ga", "Ga", "Ga", "Ga", "Ga", "O", "Ga", "Ga", "O", "O", "O", "O", "O", "O", "O", "O", "O", "O", "O", "O", "O", "O", "O", "Ga", "Ga", "Ga", "Ga", "Ga", "Ga", "Ga", "Ga", "O", "O", "O", "O", "O", "O", "O", "O", "Ga", "Ga", "Ga", "Ga", "Ga", "Ga", "Ga", "Ga", "O", "O", "O", "O", "O", "O", "O", "O", "O", "O", "O", "O", "O", "O", "O", "O", "Ga", "Ga", "Ga", "Ga", "Ga", "Ga", "Ga", "Ga", "O", "O", "O", "O", "O", "O", "O", "O", "Ga", "Ga", "Ga", "Ga", "Ga", "Ga", "Ga", "Ga", "O", "O", "O", "O", "O", "O", "O", "O", "O", "O", "O", "O", "O", "O", "Ga", "Ga", "O", "O", "Ga", "Ga", "Ga", "Ga", "Ga", "Ga", "O", "O", "O", "O", "O", "O", "O", "O", "Ga", "Ga", "Ga", "Ga", "O", "O", "Ga", "Ga", "Ga", "O", "O", "O", "O", "O", "Ta", "Ta", "Ta", "Ta", "Ta", "Ni", "Ni", "Ni", "Ni", "Ni", "Ni", "Ni", "Ni", "Ni", "Ni", "Ni", "Ni", "Ni", "Ni", "Ni", "Ta", "Ta", "Ta", "Ta", "Ta", "Ni", "Ni", "Ni", "Ni", "Ni", "Ni", "Ni", "Ni", "Ni", "Ni", "Ni", "Ni", "Ni", "Ni", "Ni", "Ta", "Ta", "Ta", "Ta", "Ta", "Ni", "Ni", "Ni", "Ni", "Ni", "Ni", "Ni", "Ni", "Ni", "Ni", "Ni", "Ni", "Ni", "Ni", "Ni", "Ta", "Ta", "Ta", "Ta", "Ta"], "cartesian_positions_angstrom": [[-7.17, 7.676, -15.783], [-2.297, 3.037, -15.752], [-6.574, 4.183, -15.749], [1.321, 5.385, -15.73], [-2.916, 6.567, -15.681], [-4.204, 4.582, -14.906], [-8.529, 5.758, -14.814], [-4.852, 8.015, -14.823], [-0.597, 6.847, -14.745], [0.08, 3.394, -14.777], [-6.716, 9.527, -14.173], [-6.113, 6.005, -14.148], [-1.251, 1.454, -14.07], [-1.838, 4.89, -14.036], [-2.615, 8.493, -13.86], [-3.18, 2.971, -13.514], [-4.455, 9.988, -13.36], [-3.803, 6.437, -13.283], [-7.808, 7.522, -13.295], [0.695, 5.186, -13.252], [-4.035, 6.985, -11.315], [-7.933, 7.404, -11.319], [0.967, 4.641, -11.335], [-2.952, 8.708, -11.2], [-4.219, 10.167, -11.202], [-1.544, 1.71, -10.97], [-4.471, 4.158, -10.923], [-1.378, 7.436, -10.882], [-1.618, 4.239, -10.898], [-0.101, 3.024, -10.736], [-2.977, 2.912, -10.598], [-7.591, 5.903, -10.173], [1.503, 5.912, -10.036], [-4.514, 5.76, -9.961], [-1.494, 5.824, -9.958], [-9.084, 5.826, -9.131], [-6.096, 5.942, -9.129], [-3.066, 8.663, -9.08], [-6.105, 8.716, -8.995], [-3.017, 5.857, -8.951], [0.032, 5.849, -8.956], [0.014, 2.923, -8.882], [-3.04, 2.899, -8.746], [-4.62, 8.734, -7.989], [-7.511, 8.741, -7.887], [-1.619, 8.717, -7.844], [-1.482, 2.94, -7.751], [-6.046, 11.531, -7.056], [-6.097, 5.798, -7.064], [-4.523, 10.35, -7.097], [-3.061, 5.751, -7.011], [0.025, 5.743, -7.01], [-4.617, 4.565, -7.085], [1.544, 4.544, -6.997], [-1.508, 4.562, -6.949], [-4.557, 7.166, -6.933], [-7.609, 7.142, -6.916], [-1.482, 1.32, -6.888], [-1.547, 7.147, -6.886], [-3.06, 5.956, -5.063], [0.003, 5.97, -5.057], [-6.074, 5.96, -5.077], [0.019, 0.145, -5.072], [-3.038, 8.578, -4.931], [-3.038, 2.77, -4.931], [-6.076, 8.578, -4.931], [0.0, 2.77, -4.931], [-1.519, 7.369, -4.864], [-1.519, 1.561, -4.864], [-4.557, 7.369, -4.864], [-7.596, 7.369, -4.864], [-3.038, 4.38, -4.054], [0.0, 4.38, -4.054], [-6.076, 4.38, -4.054], [-6.076, 10.188, -4.054], [-1.519, 4.423, -3.02], [1.519, 4.423, -3.02], [-4.557, 4.423, -3.02], [-4.557, 10.231, -3.02], [-1.519, 7.234, -2.931], [-1.519, 1.426, -2.931], [-4.557, 7.234, -2.931], [-7.596, 7.234, -2.931], [0.0, 7.276, -1.897], [0.0, 1.469, -1.897], [-3.038, 7.276, -1.897], [-6.076, 7.276, -1.897], [-1.519, 4.288, -1.087], [1.519, 4.288, -1.087], [-4.557, 4.288, -1.087], [-4.557, 10.096, -1.087], [0.0, 3.079, -1.02], [-6.076, 8.886, -1.02], [-3.038, 3.079, -1.02], [-3.038, 8.886, -1.02], [0.0, 5.69, -0.913], [-6.076, 11.498, -0.913], [-3.038, 5.69, -0.913], [-6.076, 5.69, -0.913], [-1.519, 4.504, 0.913], [1.519, 4.504, 0.913], [-4.557, 4.504, 0.913], [-4.557, 10.312, 0.913], [-1.519, 7.116, 1.02], [-1.519, 1.308, 1.02], [-4.557, 7.116, 1.02], [-7.596, 7.116, 1.02], [0.0, 5.907, 1.087], [0.0, 0.099, 1.087], [-3.038, 5.907, 1.087], [-6.076, 5.907, 1.087], [-1.519, 2.918, 1.897], [1.519, 2.918, 1.897], [-4.557, 2.918, 1.897], [-4.557, 8.726, 1.897], [0.0, 2.961, 2.931], [-6.076, 8.769, 2.931], [-3.038, 2.961, 2.931], [-3.038, 8.769, 2.931], [0.0, 5.772, 3.02], [-6.076, 11.58, 3.02], [-3.038, 5.772, 3.02], [-6.076, 5.772, 3.02], [1.519, 5.814, 4.054], [-7.596, 5.814, 4.054], [-1.519, 5.814, 4.054], [-4.557, 5.814, 4.054], [0.0, 2.826, 4.864], [-6.076, 8.634, 4.864], [-3.038, 2.826, 4.864], [-3.038, 8.634, 4.864], [-7.596, 7.424, 4.931], [-4.557, 7.424, 4.931], [-1.519, 1.616, 4.931], [-1.519, 7.424, 4.931], [1.502, 4.242, 5.074], [-4.571, 10.028, 5.031], [-1.522, 4.246, 5.099], [-4.51, 4.236, 5.058], [-6.106, 5.661, 6.848], [-3.009, 8.871, 6.85], [-6.101, 8.863, 6.879], [0.0, 3.033, 6.909], [-3.021, 3.039, 6.984], [-6.096, 11.48, 7.014], [-4.579, 10.274, 6.966], [-4.57, 4.461, 6.999], [0.013, 5.699, 7.062], [-3.003, 5.634, 7.16], [1.49, 4.459, 7.06], [-1.482, 4.444, 7.09], [-5.987, 7.227, 7.772], [-3.035, 7.346, 7.892], [0.094, 1.463, 7.897], [0.053, 7.276, 8.002], [-4.554, 7.262, 8.85], [-4.606, 10.136, 8.883], [-4.723, 4.449, 8.943], [-7.462, 7.203, 8.964], [-1.392, 1.503, 9.014], [1.395, 4.17, 9.019], [-1.524, 7.351, 9.031], [-1.468, 4.469, 9.095], [-3.125, 4.843, 9.723], [-6.106, 9.738, 9.815], [-6.209, 4.452, 9.98], [-0.052, 4.181, 10.309], [-3.2, 8.623, 10.837], [0.079, 6.231, 10.91], [-7.395, 7.375, 10.891], [-1.125, 1.27, 10.91], [-1.491, 7.747, 10.892], [-3.276, 3.358, 10.927], [-6.21, 11.154, 10.993], [-5.759, 8.384, 11.152], [-3.569, 5.86, 11.276], [-6.575, 5.619, 11.404], [-4.188, 7.546, 12.212], [0.212, 2.848, 12.685], [-3.629, 4.195, 12.693], [-5.199, 11.036, 12.702], [-0.188, 6.262, 12.85], [-1.959, 7.902, 13.441], [-5.714, 5.601, 13.402], [-6.333, 8.915, 13.462], [-0.931, 0.911, 13.622], [-1.448, 4.401, 13.676], [-3.978, 9.308, 14.128], [0.945, 4.65, 14.322], [-7.69, 7.04, 14.296], [-2.754, 2.421, 14.363], [-3.369, 5.997, 14.334], [-5.231, 7.397, 15.033], [-4.64, 3.955, 15.073], [-5.85, 10.844, 15.144], [-0.397, 2.754, 15.239], [-1.006, 6.257, 15.285], [-7.101, 8.86, 15.968], [-2.873, 7.797, 15.983], [-6.506, 5.417, 15.885], [-2.308, 4.277, 16.049], [1.373, 6.562, 16.033], [0.099, 4.579, 16.851], [-4.75, 9.259, 16.794], [-8.4, 6.894, 16.825], [-4.16, 5.795, 16.814], [-0.517, 8.097, 16.861], [-1.187, 2.618, 17.676], [-6.026, 7.266, 17.61], [2.463, 4.924, 17.649], [-5.43, 3.819, 17.631], [-1.806, 6.131, 17.684], [1.19, 2.956, 18.465], [-3.677, 7.646, 18.467], [-7.313, 5.298, 18.442], [-3.078, 4.152, 18.496], [0.571, 6.456, 18.486], [-5.559, 9.123, 19.299], [-1.321, 7.98, 19.323], [-4.962, 5.661, 19.313], [-0.704, 4.475, 19.311], [-0.092, 0.978, 19.305], [1.668, 4.808, 20.14], [-3.202, 9.484, 20.159], [-6.844, 7.145, 20.149], [-2.593, 5.996, 20.156], [-1.98, 2.496, 20.14], [0.383, 2.835, 20.967], [-4.479, 7.509, 20.973], [-5.08, 10.98, 20.974], [-3.873, 4.026, 20.966], [-0.222, 6.334, 20.95], [-6.358, 9.005, 21.788], [-2.121, 7.86, 21.8], [-5.761, 5.525, 21.795], [-1.5, 4.361, 21.783], [-0.889, 0.868, 21.781], [-4.01, 9.37, 22.684], [-2.782, 2.387, 22.579], [-3.389, 5.867, 22.643], [0.882, 4.701, 22.621], [-7.643, 7.02, 22.646]]}, "structure_relaxed_in_r2scan": {"lattice_angstrom": [[3.038, 5.808, 0.0], [-9.115, 5.808, 0.0], [-2.934, 4.312, 39.117]], "species": ["Ni", "Ni", "Ni", "Ni", "Ni", "Ni", "Ni", "Ni", "Ni", "Ni", "Ni", "Ni", "Ni", "Ni", "Ni", "Ga", "Ga", "Ta", "Ta", "Ta", "O", "O", "O", "Ta", "O", "O", "O", "O", "O", "Ga", "Ga", "Ga", "Ga", "Ga", "Ga", "O", "O", "O", "O", "O", "O", "O", "O", "Ga", "Ga", "Ga", "Ga", "Ga", "Ga", "O", "Ga", "Ga", "O", "O", "O", "O", "O", "O", "O", "O", "O", "O", "O", "O", "O", "O", "O", "Ga", "Ga", "Ga", "Ga", "Ga", "Ga", "Ga", "Ga", "O", "O", "O", "O", "O", "O", "O", "O", "Ga", "Ga", "Ga", "Ga", "Ga", "Ga", "Ga", "Ga", "O", "O", "O", "O", "O", "O", "O", "O", "O", "O", "O", "O", "O", "O", "O", "O", "Ga", "Ga", "Ga", "Ga", "Ga", "Ga", "Ga", "Ga", "O", "O", "O", "O", "O", "O", "O", "O", "Ga", "Ga", "Ga", "Ga", "Ga", "Ga", "Ga", "Ga", "O", "O", "O", "O", "O", "O", "O", "O", "O", "O", "O", "O", "O", "O", "Ga", "Ga", "O", "O", "Ga", "Ga", "Ga", "Ga", "Ga", "Ga", "O", "O", "O", "O", "O", "O", "O", "O", "Ga", "Ga", "Ga", "Ga", "O", "O", "Ga", "Ga", "Ga", "O", "O", "O", "O", "O", "Ta", "Ta", "Ta", "Ta", "Ta", "Ni", "Ni", "Ni", "Ni", "Ni", "Ni", "Ni", "Ni", "Ni", "Ni", "Ni", "Ni", "Ni", "Ni", "Ni", "Ta", "Ta", "Ta", "Ta", "Ta", "Ni", "Ni", "Ni", "Ni", "Ni", "Ni", "Ni", "Ni", "Ni", "Ni", "Ni", "Ni", "Ni", "Ni", "Ni", "Ta", "Ta", "Ta", "Ta", "Ta", "Ni", "Ni", "Ni", "Ni", "Ni", "Ni", "Ni", "Ni", "Ni", "Ni", "Ni", "Ni", "Ni", "Ni", "Ni", "Ta", "Ta", "Ta", "Ta", "Ta"], "cartesian_positions_angstrom": [[-7.235, 7.664, -15.738], [-2.357, 3.011, -15.702], [-6.625, 4.171, -15.704], [1.256, 5.363, -15.663], [-2.98, 6.554, -15.612], [-4.273, 4.547, -14.87], [-8.598, 5.757, -14.745], [-4.935, 7.991, -14.775], [-0.684, 6.82, -14.696], [0.007, 3.369, -14.677], [-6.794, 9.51, -14.128], [-6.163, 5.956, -14.098], [-1.348, 1.449, -14.029], [-1.917, 4.842, -14.002], [-2.709, 8.502, -13.778], [-3.288, 2.94, -13.448], [-4.541, 9.97, -13.327], [-3.862, 6.402, -13.252], [-7.809, 7.499, -13.251], [0.637, 5.169, -13.204], [-4.043, 6.992, -11.294], [-7.929, 7.39, -11.264], [0.973, 4.622, -11.285], [-2.94, 8.707, -11.255], [-4.252, 10.124, -11.155], [-1.511, 1.702, -10.909], [-4.496, 4.182, -10.89], [-1.395, 7.449, -10.833], [-1.577, 4.247, -10.838], [-0.082, 3.012, -10.692], [-2.963, 2.928, -10.678], [-7.599, 5.874, -10.149], [1.504, 5.9, -10.008], [-4.527, 5.78, -9.943], [-1.498, 5.839, -9.931], [-9.086, 5.81, -9.076], [-6.106, 5.933, -9.082], [-3.069, 8.669, -9.004], [-6.095, 8.717, -8.935], [-3.029, 5.857, -8.922], [0.031, 5.852, -8.919], [0.035, 2.925, -8.83], [-3.032, 2.912, -8.781], [-4.598, 8.737, -7.956], [-7.505, 8.746, -7.845], [-1.597, 8.717, -7.872], [-1.498, 2.944, -7.773], [-6.047, 11.536, -7.054], [-6.088, 5.778, -7.059], [-4.528, 10.35, -7.033], [-3.056, 5.744, -7.004], [0.021, 5.743, -7.002], [-4.601, 4.548, -7.035], [1.545, 4.549, -6.946], [-1.509, 4.554, -6.922], [-4.562, 7.152, -6.888], [-7.603, 7.137, -6.876], [-1.487, 1.331, -6.864], [-1.533, 7.148, -6.863], [-3.051, 5.964, -5.034], [0.003, 5.977, -5.026], [-6.071, 5.968, -5.041], [0.014, 0.157, -5.036], [-3.038, 8.578, -4.931], [-3.038, 2.77, -4.931], [-6.076, 8.578, -4.931], [0.0, 2.77, -4.931], [-1.519, 7.369, -4.864], [-1.519, 1.561, -4.864], [-4.557, 7.369, -4.864], [-7.596, 7.369, -4.864], [-3.038, 4.38, -4.054], [0.0, 4.38, -4.054], [-6.076, 4.38, -4.054], [-6.076, 10.188, -4.054], [-1.519, 4.423, -3.02], [1.519, 4.423, -3.02], [-4.557, 4.423, -3.02], [-4.557, 10.231, -3.02], [-1.519, 7.234, -2.931], [-1.519, 1.426, -2.931], [-4.557, 7.234, -2.931], [-7.596, 7.234, -2.931], [0.0, 7.276, -1.897], [0.0, 1.469, -1.897], [-3.038, 7.276, -1.897], [-6.076, 7.276, -1.897], [-1.519, 4.288, -1.087], [1.519, 4.288, -1.087], [-4.557, 4.288, -1.087], [-4.557, 10.096, -1.087], [0.0, 3.079, -1.02], [-6.076, 8.886, -1.02], [-3.038, 3.079, -1.02], [-3.038, 8.886, -1.02], [0.0, 5.69, -0.913], [-6.076, 11.498, -0.913], [-3.038, 5.69, -0.913], [-6.076, 5.69, -0.913], [-1.519, 4.504, 0.913], [1.519, 4.504, 0.913], [-4.557, 4.504, 0.913], [-4.557, 10.312, 0.913], [-1.519, 7.116, 1.02], [-1.519, 1.308, 1.02], [-4.557, 7.116, 1.02], [-7.596, 7.116, 1.02], [0.0, 5.907, 1.087], [0.0, 0.099, 1.087], [-3.038, 5.907, 1.087], [-6.076, 5.907, 1.087], [-1.519, 2.918, 1.897], [1.519, 2.918, 1.897], [-4.557, 2.918, 1.897], [-4.557, 8.726, 1.897], [0.0, 2.961, 2.931], [-6.076, 8.769, 2.931], [-3.038, 2.961, 2.931], [-3.038, 8.769, 2.931], [0.0, 5.772, 3.02], [-6.076, 11.58, 3.02], [-3.038, 5.772, 3.02], [-6.076, 5.772, 3.02], [1.519, 5.814, 4.054], [-7.596, 5.814, 4.054], [-1.519, 5.814, 4.054], [-4.557, 5.814, 4.054], [0.0, 2.826, 4.864], [-6.076, 8.634, 4.864], [-3.038, 2.826, 4.864], [-3.038, 8.634, 4.864], [-7.596, 7.424, 4.931], [-4.557, 7.424, 4.931], [-1.519, 1.616, 4.931], [-1.519, 7.424, 4.931], [1.502, 4.236, 5.045], [-4.572, 10.022, 5.004], [-1.517, 4.234, 5.059], [-4.521, 4.224, 5.02], [-6.111, 5.659, 6.821], [-3.015, 8.874, 6.831], [-6.098, 8.857, 6.848], [0.002, 3.036, 6.886], [-3.021, 3.039, 6.934], [-6.093, 11.483, 6.971], [-4.581, 10.268, 6.969], [-4.57, 4.472, 6.982], [0.016, 5.69, 7.02], [-3.009, 5.654, 7.044], [1.499, 4.456, 7.066], [-1.491, 4.454, 7.076], [-5.99, 7.222, 7.771], [-3.03, 7.329, 7.871], [0.094, 1.457, 7.887], [0.053, 7.267, 7.971], [-4.545, 7.254, 8.821], [-4.628, 10.123, 8.872], [-4.715, 4.462, 8.906], [-7.466, 7.207, 8.931], [-1.404, 1.494, 8.97], [1.413, 4.191, 9.0], [-1.514, 7.358, 8.976], [-1.497, 4.479, 9.044], [-3.135, 4.782, 9.753], [-6.115, 9.786, 9.87], [-6.208, 4.425, 9.954], [-0.068, 4.186, 10.284], [-3.174, 8.603, 10.798], [0.069, 6.248, 10.885], [-7.386, 7.386, 10.89], [-1.136, 1.311, 10.894], [-1.496, 7.719, 10.875], [-3.286, 3.324, 10.932], [-6.191, 11.21, 11.023], [-5.734, 8.44, 11.215], [-3.525, 5.831, 11.28], [-6.556, 5.616, 11.353], [-4.141, 7.539, 12.242], [0.187, 2.88, 12.659], [-3.582, 4.216, 12.702], [-5.12, 11.024, 12.719], [-0.198, 6.247, 12.832], [-1.921, 7.91, 13.428], [-5.655, 5.602, 13.422], [-6.297, 8.909, 13.426], [-0.888, 0.886, 13.62], [-1.427, 4.408, 13.699], [-3.936, 9.296, 14.111], [0.987, 4.623, 14.296], [-7.657, 7.039, 14.251], [-2.71, 2.408, 14.344], [-3.336, 6.018, 14.333], [-5.228, 7.406, 15.041], [-4.614, 3.944, 15.08], [-5.831, 10.824, 15.136], [-0.381, 2.745, 15.226], [-0.998, 6.272, 15.26], [-7.097, 8.85, 15.954], [-2.868, 7.795, 15.977], [-6.499, 5.411, 15.871], [-2.296, 4.269, 16.043], [1.376, 6.545, 16.009], [0.1, 4.57, 16.85], [-4.748, 9.248, 16.798], [-8.398, 6.875, 16.819], [-4.162, 5.791, 16.822], [-0.515, 8.09, 16.865], [-1.186, 2.604, 17.658], [-6.03, 7.252, 17.608], [2.453, 4.91, 17.642], [-5.434, 3.811, 17.628], [-1.814, 6.123, 17.676], [1.178, 2.941, 18.455], [-3.689, 7.636, 18.464], [-7.322, 5.282, 18.437], [-3.086, 4.142, 18.491], [0.563, 6.446, 18.469], [-5.575, 9.108, 19.287], [-1.333, 7.966, 19.314], [-4.974, 5.645, 19.31], [-0.712, 4.46, 19.301], [-0.1, 0.96, 19.291], [1.651, 4.79, 20.132], [-3.218, 9.457, 20.153], [-6.863, 7.126, 20.144], [-2.608, 5.979, 20.152], [-1.994, 2.476, 20.125], [0.366, 2.81, 20.95], [-4.501, 7.487, 20.962], [-5.094, 10.954, 20.962], [-3.892, 4.006, 20.956], [-0.239, 6.316, 20.936], [-6.379, 8.982, 21.775], [-2.142, 7.842, 21.783], [-5.786, 5.497, 21.78], [-1.523, 4.341, 21.762], [-0.912, 0.839, 21.761], [-4.034, 9.336, 22.68], [-2.8, 2.367, 22.57], [-3.417, 5.839, 22.638], [0.851, 4.679, 22.613], [-7.682, 6.988, 22.639]]}}, {"contact_face": "(101)", "contact_strains_percent": [-0.9, -3.9], "area_angstrom2": 70.6, "formula": "Ga62Ni61O95Ta24", "electron_barrier_eV": 0.45, "hole_barrier_eV": 3.73, "interface_energy_J_per_m2": 1.8, "rough_electron_barriers_at_the_semiconductors_upper_and_lower_faces_from_the_field_in_its_middle_eV": [0.88, 0.02], "k_mesh": [4, 4, 1], "largest_force_eV_per_angstrom": 0.073, "relaxation_settled": true, "thickest_mixed_layer_angstrom": 0.3, "contact_atoms": 85, "contact_atoms_over_3.6_angstrom_from_the_semiconductors": 54, "structure_from_the_learned_potential": {"lattice_angstrom": [[3.038, 5.808, 0.0], [-9.115, 5.808, 0.0], [3.034, -0.788, 39.076]], "species": ["Ni", "Ni", "Ni", "Ni", "Ni", "Ni", "Ni", "Ni", "Ni", "Ni", "Ni", "Ni", "Ni", "Ni", "Ni", "Ga", "Ta", "Ta", "Ta", "Ta", "Ga", "O", "O", "O", "O", "O", "O", "O", "O", "Ga", "Ga", "Ga", "Ga", "Ga", "Ga", "O", "O", "O", "O", "O", "O", "O", "O", "Ga", "Ga", "Ga", "Ga", "Ga", "Ga", "Ga", "O", "Ga", "O", "O", "O", "O", "O", "O", "O", "O", "O", "O", "O", "O", "O", "O", "O", "Ga", "Ga", "Ga", "Ga", "Ga", "Ga", "Ga", "Ga", "O", "O", "O", "O", "O", "O", "O", "O", "Ga", "Ga", "Ga", "Ga", "Ga", "Ga", "Ga", "Ga", "O", "O", "O", "O", "O", "O", "O", "O", "O", "O", "O", "O", "O", "O", "O", "O", "Ga", "Ga", "Ga", "Ga", "Ga", "Ga", "Ga", "Ga", "O", "O", "O", "O", "O", "O", "O", "O", "Ga", "Ga", "Ga", "Ga", "Ga", "Ga", "Ga", "Ga", "O", "O", "O", "O", "O", "O", "O", "O", "O", "O", "O", "O", "O", "O", "O", "O", "Ga", "Ga", "Ga", "Ga", "Ga", "Ga", "Ga", "Ga", "O", "O", "O", "O", "O", "O", "O", "O", "Ga", "Ga", "Ga", "Ga", "Ga", "Ga", "O", "O", "O", "O", "O", "O", "O", "Ni", "Ta", "Ta", "Ta", "Ta", "Ta", "Ni", "Ni", "Ni", "Ni", "Ni", "Ni", "Ni", "Ni", "Ni", "Ni", "Ni", "Ni", "Ni", "Ni", "Ni", "Ta", "Ta", "Ta", "Ta", "Ta", "Ni", "Ni", "Ni", "Ni", "Ni", "Ni", "Ni", "Ni", "Ni", "Ni", "Ni", "Ni", "Ni", "Ni", "Ni", "Ta", "Ta", "Ta", "Ta", "Ta", "Ni", "Ni", "Ni", "Ni", "Ni", "Ni", "Ni", "Ni", "Ni", "Ni", "Ni", "Ni", "Ni", "Ni", "Ni", "Ta", "Ta", "Ta", "Ta", "Ta"], "cartesian_positions_angstrom": [[-1.577, 2.002, -15.444], [-2.782, 8.96, -15.386], [2.065, 4.337, -15.402], [-2.197, 5.485, -15.394], [-6.45, 6.617, -15.354], [-0.927, 7.464, -14.65], [-0.311, 4.02, -14.531], [-4.566, 5.142, -14.45], [-8.732, 6.219, -14.383], [-5.272, 8.522, -14.354], [0.969, 5.99, -13.881], [-7.634, 8.384, -13.845], [-3.225, 7.111, -13.842], [-2.58, 3.611, -13.835], [-6.823, 4.629, -13.742], [-0.799, 2.07, -13.031], [-1.344, 5.694, -12.927], [-6.448, 10.258, -12.822], [-4.736, 3.192, -12.813], [-6.327, 6.738, -12.738], [-4.166, 8.603, -12.114], [-1.207, 7.315, -11.497], [-4.903, 6.961, -11.342], [-5.131, 9.974, -11.162], [1.438, 4.5, -11.132], [-1.577, 4.798, -11.127], [-7.553, 7.008, -11.092], [-4.311, 4.132, -11.097], [-1.372, 1.834, -11.109], [-2.602, 3.236, -10.832], [-7.598, 8.671, -10.228], [1.489, 6.086, -10.095], [-4.592, 5.662, -10.066], [-7.687, 5.477, -9.949], [-1.565, 6.291, -9.955], [-6.108, 5.685, -9.049], [-2.936, 2.96, -8.988], [-3.096, 5.905, -9.05], [-0.003, 6.036, -9.031], [-0.077, 0.079, -9.001], [-3.013, 8.627, -9.022], [-6.238, 8.67, -8.877], [0.206, 2.946, -8.854], [-4.536, 8.661, -8.019], [-4.567, 2.946, -7.967], [-1.418, 2.97, -7.9], [1.568, 2.963, -7.537], [-0.007, 5.836, -7.052], [-3.044, 5.775, -7.057], [-6.071, 5.678, -7.046], [-4.593, 10.306, -7.131], [-6.075, 11.568, -7.031], [-1.49, 4.593, -7.078], [-4.521, 4.526, -7.054], [-1.506, 7.183, -6.947], [-1.487, 1.395, -6.917], [-4.595, 7.132, -6.938], [1.501, 4.622, -6.875], [-7.585, 7.091, -6.842], [-3.032, 5.961, -5.09], [-0.014, 5.98, -5.067], [-6.063, 5.936, -5.084], [0.007, 0.155, -5.058], [-3.038, 8.578, -4.931], [-3.038, 2.77, -4.931], [-6.076, 8.578, -4.931], [0.0, 2.77, -4.931], [-1.519, 7.369, -4.864], [-1.519, 1.561, -4.864], [-4.557, 7.369, -4.864], [-7.596, 7.369, -4.864], [-3.038, 4.38, -4.054], [0.0, 4.38, -4.054], [-6.076, 4.38, -4.054], [-6.076, 10.188, -4.054], [-1.519, 4.423, -3.02], [1.519, 4.423, -3.02], [-4.557, 4.423, -3.02], [-4.557, 10.231, -3.02], [-1.519, 7.234, -2.931], [-1.519, 1.426, -2.931], [-4.557, 7.234, -2.931], [-7.596, 7.234, -2.931], [0.0, 7.276, -1.897], [0.0, 1.469, -1.897], [-3.038, 7.276, -1.897], [-6.076, 7.276, -1.897], [-1.519, 4.288, -1.087], [1.519, 4.288, -1.087], [-4.557, 4.288, -1.087], [-4.557, 10.096, -1.087], [0.0, 3.079, -1.02], [-6.076, 8.886, -1.02], [-3.038, 3.079, -1.02], [-3.038, 8.886, -1.02], [0.0, 5.69, -0.913], [-6.076, 11.498, -0.913], [-3.038, 5.69, -0.913], [-6.076, 5.69, -0.913], [-1.519, 4.504, 0.913], [1.519, 4.504, 0.913], [-4.557, 4.504, 0.913], [-4.557, 10.312, 0.913], [-1.519, 7.116, 1.02], [-1.519, 1.308, 1.02], [-4.557, 7.116, 1.02], [-7.596, 7.116, 1.02], [0.0, 5.907, 1.087], [0.0, 0.099, 1.087], [-3.038, 5.907, 1.087], [-6.076, 5.907, 1.087], [-1.519, 2.918, 1.897], [1.519, 2.918, 1.897], [-4.557, 2.918, 1.897], [-4.557, 8.726, 1.897], [0.0, 2.961, 2.931], [-6.076, 8.769, 2.931], [-3.038, 2.961, 2.931], [-3.038, 8.769, 2.931], [0.0, 5.772, 3.02], [-6.076, 11.58, 3.02], [-3.038, 5.772, 3.02], [-6.076, 5.772, 3.02], [1.519, 5.814, 4.054], [-7.596, 5.814, 4.054], [-1.519, 5.814, 4.054], [-4.557, 5.814, 4.054], [0.0, 2.826, 4.864], [-6.076, 8.634, 4.864], [-3.038, 2.826, 4.864], [-3.038, 8.634, 4.864], [-7.596, 7.424, 4.931], [-4.557, 7.424, 4.931], [-1.519, 1.616, 4.931], [-1.519, 7.424, 4.931], [1.533, 4.231, 5.073], [-4.562, 10.053, 5.085], [-1.53, 4.218, 5.054], [-4.58, 4.238, 5.079], [-0.02, 3.027, 6.862], [-3.056, 8.893, 6.884], [-6.06, 8.868, 6.975], [-3.073, 2.999, 6.915], [-6.063, 11.456, 6.993], [-3.029, 5.574, 6.946], [-0.015, 5.612, 6.984], [-6.061, 5.752, 7.09], [1.55, 4.434, 7.033], [-1.499, 4.38, 7.033], [-4.511, 10.3, 7.06], [-4.578, 4.449, 7.065], [-3.179, 7.226, 7.655], [-0.128, 1.435, 7.791], [-0.201, 7.209, 7.85], [-6.181, 7.337, 8.08], [-4.514, 7.327, 8.949], [-1.752, 7.159, 8.881], [-7.861, 7.614, 8.972], [1.67, 4.463, 9.037], [-1.274, 4.062, 9.013], [-1.679, 1.407, 8.889], [-4.426, 4.276, 9.031], [-4.345, 10.447, 9.067], [0.353, 3.442, 9.792], [-2.832, 4.16, 9.938], [-5.892, 10.434, 9.996], [-5.923, 4.171, 10.164], [-3.051, 7.549, 10.368], [1.102, 6.775, 10.688], [-3.165, 5.702, 10.989], [-0.056, 5.395, 11.106], [-0.184, 0.328, 11.033], [-2.866, 2.621, 11.065], [-5.688, 9.064, 11.186], [0.244, 2.874, 11.563], [-5.825, 5.343, 11.679], [-1.762, 6.067, 12.288], [0.41, 1.164, 12.787], [-4.263, 5.682, 12.818], [0.093, 4.471, 12.906], [-3.499, 2.294, 12.952], [-4.987, 9.11, 12.913], [-6.786, 5.406, 13.483], [1.271, 6.553, 13.81], [-2.965, 7.705, 13.684], [-2.311, 4.242, 13.845], [-7.221, 8.788, 13.926], [-5.964, 10.82, 14.461], [-4.694, 3.888, 14.472], [-5.3, 7.281, 14.492], [-1.036, 6.207, 14.557], [-0.471, 2.693, 14.605], [-7.714, 6.925, 15.329], [-3.45, 5.839, 15.38], [0.813, 4.665, 15.403], [-4.042, 9.307, 15.349], [-2.829, 2.374, 15.433], [-5.834, 5.466, 16.159], [-6.412, 8.946, 16.235], [-1.552, 4.357, 16.264], [-0.942, 0.825, 16.242], [-2.177, 7.819, 16.189], [-3.939, 3.994, 17.051], [-4.538, 7.445, 17.04], [0.335, 2.809, 17.059], [-5.143, 10.925, 17.046], [-0.276, 6.331, 17.064], [-2.65, 5.969, 17.88], [-3.26, 9.432, 17.861], [1.604, 4.786, 17.883], [-6.907, 7.088, 17.856], [-2.029, 2.481, 17.888], [-5.018, 5.597, 18.681], [-5.62, 9.069, 18.692], [-0.754, 4.451, 18.713], [-0.149, 0.946, 18.702], [-1.368, 7.937, 18.694], [-7.377, 5.246, 19.533], [1.128, 2.925, 19.53], [-3.13, 4.106, 19.535], [0.517, 6.434, 19.537], [-3.733, 7.576, 19.537], [-5.488, 3.747, 20.385], [-6.098, 7.224, 20.362], [-1.237, 2.604, 20.371], [2.407, 4.911, 20.355], [-1.846, 6.087, 20.38], [-4.212, 5.713, 21.206], [-4.821, 9.196, 21.18], [0.04, 4.577, 21.188], [-8.461, 6.888, 21.187], [-0.566, 8.062, 21.207], [-6.567, 5.358, 22.017], [-7.193, 8.856, 21.996], [-2.335, 4.228, 22.022], [1.322, 6.544, 21.994], [-2.937, 7.694, 22.034], [-5.911, 10.817, 22.817], [-0.455, 2.746, 22.846], [-4.7, 3.846, 22.917], [-1.052, 6.207, 22.854], [-5.308, 7.338, 22.826]]}, "structure_relaxed_in_r2scan": {"lattice_angstrom": [[3.038, 5.808, 0.0], [-9.115, 5.808, 0.0], [3.188, -0.712, 38.985]], "species": ["Ni", "Ni", "Ni", "Ni", "Ni", "Ni", "Ni", "Ni", "Ni", "Ni", "Ni", "Ni", "Ni", "Ni", "Ni", "Ga", "Ta", "Ta", "Ta", "Ta", "Ga", "O", "O", "O", "O", "O", "O", "O", "O", "Ga", "Ga", "Ga", "Ga", "Ga", "Ga", "O", "O", "O", "O", "O", "O", "O", "O", "Ga", "Ga", "Ga", "Ga", "Ga", "Ga", "Ga", "O", "Ga", "O", "O", "O", "O", "O", "O", "O", "O", "O", "O", "O", "O", "O", "O", "O", "Ga", "Ga", "Ga", "Ga", "Ga", "Ga", "Ga", "Ga", "O", "O", "O", "O", "O", "O", "O", "O", "Ga", "Ga", "Ga", "Ga", "Ga", "Ga", "Ga", "Ga", "O", "O", "O", "O", "O", "O", "O", "O", "O", "O", "O", "O", "O", "O", "O", "O", "Ga", "Ga", "Ga", "Ga", "Ga", "Ga", "Ga", "Ga", "O", "O", "O", "O", "O", "O", "O", "O", "Ga", "Ga", "Ga", "Ga", "Ga", "Ga", "Ga", "Ga", "O", "O", "O", "O", "O", "O", "O", "O", "O", "O", "O", "O", "O", "O", "O", "O", "Ga", "Ga", "Ga", "Ga", "Ga", "Ga", "Ga", "Ga", "O", "O", "O", "O", "O", "O", "O", "O", "Ga", "Ga", "Ga", "Ga", "Ga", "Ga", "O", "O", "O", "O", "O", "O", "O", "Ni", "Ta", "Ta", "Ta", "Ta", "Ta", "Ni", "Ni", "Ni", "Ni", "Ni", "Ni", "Ni", "Ni", "Ni", "Ni", "Ni", "Ni", "Ni", "Ni", "Ni", "Ta", "Ta", "Ta", "Ta", "Ta", "Ni", "Ni", "Ni", "Ni", "Ni", "Ni", "Ni", "Ni", "Ni", "Ni", "Ni", "Ni", "Ni", "Ni", "Ni", "Ta", "Ta", "Ta", "Ta", "Ta", "Ni", "Ni", "Ni", "Ni", "Ni", "Ni", "Ni", "Ni", "Ni", "Ni", "Ni", "Ni", "Ni", "Ni", "Ni", "Ta", "Ta", "Ta", "Ta", "Ta"], "cartesian_positions_angstrom": [[-1.639, 1.945, -15.394], [-2.833, 8.937, -15.348], [2.023, 4.31, -15.349], [-2.267, 5.444, -15.358], [-6.513, 6.573, -15.317], [-0.973, 7.421, -14.608], [-0.354, 3.984, -14.492], [-4.59, 5.118, -14.398], [-8.784, 6.205, -14.292], [-5.307, 8.474, -14.334], [0.902, 5.949, -13.836], [-7.648, 8.351, -13.798], [-3.245, 7.089, -13.784], [-2.598, 3.542, -13.725], [-6.855, 4.618, -13.72], [-0.838, 2.056, -12.998], [-1.456, 5.653, -12.88], [-6.466, 10.23, -12.803], [-4.748, 3.186, -12.739], [-6.327, 6.7, -12.729], [-4.206, 8.569, -12.114], [-1.2, 7.242, -11.463], [-4.945, 6.956, -11.28], [-5.137, 9.966, -11.142], [1.448, 4.493, -11.093], [-1.582, 4.775, -11.044], [-7.554, 7.021, -11.055], [-4.402, 4.101, -11.005], [-1.334, 1.784, -11.064], [-2.61, 3.2, -10.989], [-7.582, 8.664, -10.202], [1.493, 6.068, -10.051], [-4.606, 5.653, -10.027], [-7.687, 5.485, -9.953], [-1.561, 6.245, -9.916], [-6.13, 5.686, -8.997], [-2.942, 2.955, -9.029], [-3.113, 5.936, -9.0], [0.003, 6.013, -8.977], [-0.067, 0.049, -8.956], [-3.024, 8.649, -8.954], [-6.234, 8.673, -8.818], [0.221, 2.947, -8.82], [-4.539, 8.67, -7.972], [-4.536, 2.95, -7.984], [-1.439, 2.967, -7.951], [1.562, 2.964, -7.512], [-0.01, 5.825, -7.041], [-3.042, 5.766, -7.054], [-6.071, 5.663, -7.038], [-4.597, 10.298, -7.037], [-6.078, 11.566, -7.022], [-1.494, 4.573, -7.058], [-4.514, 4.516, -7.016], [-1.5, 7.183, -6.913], [-1.489, 1.403, -6.896], [-4.6, 7.127, -6.89], [1.498, 4.618, -6.82], [-7.592, 7.088, -6.807], [-3.025, 5.966, -5.06], [-0.014, 5.985, -5.035], [-6.061, 5.944, -5.049], [0.002, 0.167, -5.022], [-3.038, 8.578, -4.931], [-3.038, 2.77, -4.931], [-6.076, 8.578, -4.931], [0.0, 2.77, -4.931], [-1.519, 7.369, -4.864], [-1.519, 1.561, -4.864], [-4.557, 7.369, -4.864], [-7.596, 7.369, -4.864], [-3.038, 4.38, -4.054], [0.0, 4.38, -4.054], [-6.076, 4.38, -4.054], [-6.076, 10.188, -4.054], [-1.519, 4.423, -3.02], [1.519, 4.423, -3.02], [-4.557, 4.423, -3.02], [-4.557, 10.231, -3.02], [-1.519, 7.234, -2.931], [-1.519, 1.426, -2.931], [-4.557, 7.234, -2.931], [-7.596, 7.234, -2.931], [0.0, 7.276, -1.897], [0.0, 1.469, -1.897], [-3.038, 7.276, -1.897], [-6.076, 7.276, -1.897], [-1.519, 4.288, -1.087], [1.519, 4.288, -1.087], [-4.557, 4.288, -1.087], [-4.557, 10.096, -1.087], [0.0, 3.079, -1.02], [-6.076, 8.886, -1.02], [-3.038, 3.079, -1.02], [-3.038, 8.886, -1.02], [0.0, 5.69, -0.913], [-6.076, 11.498, -0.913], [-3.038, 5.69, -0.913], [-6.076, 5.69, -0.913], [-1.519, 4.504, 0.913], [1.519, 4.504, 0.913], [-4.557, 4.504, 0.913], [-4.557, 10.312, 0.913], [-1.519, 7.116, 1.02], [-1.519, 1.308, 1.02], [-4.557, 7.116, 1.02], [-7.596, 7.116, 1.02], [0.0, 5.907, 1.087], [0.0, 0.099, 1.087], [-3.038, 5.907, 1.087], [-6.076, 5.907, 1.087], [-1.519, 2.918, 1.897], [1.519, 2.918, 1.897], [-4.557, 2.918, 1.897], [-4.557, 8.726, 1.897], [0.0, 2.961, 2.931], [-6.076, 8.769, 2.931], [-3.038, 2.961, 2.931], [-3.038, 8.769, 2.931], [0.0, 5.772, 3.02], [-6.076, 11.58, 3.02], [-3.038, 5.772, 3.02], [-6.076, 5.772, 3.02], [1.519, 5.814, 4.054], [-7.596, 5.814, 4.054], [-1.519, 5.814, 4.054], [-4.557, 5.814, 4.054], [0.0, 2.826, 4.864], [-6.076, 8.634, 4.864], [-3.038, 2.826, 4.864], [-3.038, 8.634, 4.864], [-7.596, 7.424, 4.931], [-4.557, 7.424, 4.931], [-1.519, 1.616, 4.931], [-1.519, 7.424, 4.931], [1.504, 4.229, 5.026], [-4.563, 10.039, 5.03], [-1.542, 4.22, 5.022], [-4.566, 4.232, 5.042], [-0.038, 3.025, 6.834], [-3.043, 8.883, 6.856], [-6.085, 8.893, 6.878], [-3.055, 2.992, 6.894], [-6.071, 11.479, 6.944], [-3.018, 5.61, 6.97], [-0.009, 5.629, 6.975], [-6.092, 5.75, 6.981], [1.548, 4.446, 7.012], [-1.503, 4.398, 7.024], [-4.518, 10.294, 7.03], [-4.585, 4.484, 7.04], [-3.212, 7.252, 7.79], [-0.146, 1.434, 7.829], [-0.163, 7.215, 7.894], [-6.216, 7.336, 8.009], [-4.634, 7.391, 8.886], [-1.709, 7.172, 8.914], [-7.856, 7.633, 8.931], [1.718, 4.425, 8.969], [-1.29, 4.051, 8.966], [-1.666, 1.378, 8.957], [-4.447, 4.309, 8.957], [-4.336, 10.433, 8.994], [0.346, 3.553, 9.805], [-2.861, 4.196, 9.863], [-5.865, 10.378, 9.946], [-5.942, 4.149, 10.094], [-2.54, 7.636, 10.667], [1.166, 6.756, 10.829], [-3.16, 5.695, 10.938], [0.024, 5.27, 10.991], [-0.062, 0.3, 10.954], [-2.939, 2.668, 10.982], [-5.596, 9.088, 11.198], [0.374, 2.853, 11.562], [-5.807, 5.311, 11.627], [-1.714, 6.026, 12.233], [0.432, 1.114, 12.709], [-4.219, 5.657, 12.726], [0.11, 4.455, 12.865], [-3.429, 2.334, 12.875], [-4.858, 9.118, 12.899], [-6.74, 5.423, 13.478], [1.292, 6.558, 13.675], [-2.902, 7.691, 13.613], [-2.276, 4.248, 13.802], [-7.16, 8.769, 13.835], [-5.925, 10.816, 14.398], [-4.668, 3.888, 14.416], [-5.246, 7.273, 14.42], [-0.989, 6.215, 14.534], [-0.419, 2.69, 14.544], [-7.651, 6.926, 15.273], [-3.407, 5.841, 15.323], [0.878, 4.678, 15.336], [-3.974, 9.312, 15.315], [-2.755, 2.366, 15.384], [-5.761, 5.482, 16.116], [-6.35, 8.95, 16.148], [-1.483, 4.362, 16.206], [-0.871, 0.83, 16.173], [-2.109, 7.825, 16.138], [-3.869, 4.004, 17.007], [-4.473, 7.463, 17.0], [0.4, 2.822, 17.011], [-5.076, 10.935, 17.003], [-0.202, 6.337, 17.015], [-2.573, 5.981, 17.829], [-3.18, 9.447, 17.82], [1.682, 4.794, 17.825], [-6.837, 7.102, 17.803], [-1.95, 2.489, 17.839], [-4.939, 5.613, 18.633], [-5.544, 9.081, 18.63], [-0.675, 4.465, 18.655], [-0.07, 0.958, 18.646], [-1.289, 7.953, 18.641], [-7.3, 5.263, 19.482], [1.212, 2.942, 19.48], [-3.044, 4.127, 19.482], [0.598, 6.452, 19.482], [-3.652, 7.597, 19.483], [-5.403, 3.768, 20.33], [-6.015, 7.246, 20.312], [-1.155, 2.628, 20.318], [2.485, 4.933, 20.303], [-1.763, 6.12, 20.326], [-4.128, 5.743, 21.152], [-4.736, 9.221, 21.125], [0.122, 4.602, 21.135], [-8.379, 6.912, 21.13], [-0.478, 8.089, 21.153], [-6.483, 5.389, 21.957], [-7.111, 8.883, 21.947], [-2.245, 4.267, 21.962], [1.412, 6.575, 21.932], [-2.847, 7.722, 21.985], [-5.819, 10.844, 22.771], [-0.354, 2.776, 22.805], [-4.613, 3.887, 22.85], [-0.949, 6.244, 22.808], [-5.218, 7.379, 22.778]]}}], "notes_on_the_results": {"notes": ["in cells 1 and 2 one or more of the contact's atoms have at least four O neighbours, as in their oxide, which the mixed layer's thickness can miss; the barrier is that of this reacted interface", "at electron barriers under 0.31 eV the Fermi level is inside r²SCAN's own conduction band, whose electrons may hold the barrier up", "in 1 of its 3 cells the two crystals have mixed, so the interface isn't abrupt: the barrier there is that of the mixed layer found, and not of the contact's own crystal and face, and the interface energy includes the heat of that reaction, as far as this thin cell and short search let it go", "the search could add or remove atoms at the chemical potentials given, as if from a reservoir, and the interface energy includes what that gained; had the two crystals been their only source, with pure elements left over, the same cells would give 2.35 J/m², or less if those elements reacted in turn", "the valence edge is the highest level on the k-mesh, without spin–orbit coupling, so the gap and the hole barrier may be a little over this method's converged values"]}, "run_times": ["structure search with the learned potential PET-MAD, 3 runs (242 to 259 atoms): 1,445 to 1,610 s each on 16 vCPUs (AMD EPYC).", "r²SCAN relaxation, 3 runs (242 to 259 atoms): 790 to 1,046 s each on 16 vCPUs (AMD EPYC, Intel Xeon).", "r²SCAN single point (259 atoms): 1,597 s on 60 vCPUs (AMD EPYC).", "r²SCAN single point, 2 runs (242 atoms): 299 to 306 s each on 60 vCPUs (Intel Xeon)."]}